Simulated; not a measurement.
{"material": "amorphous Zr₇₆La₁₆Hf₈ oxide", "nominal_atomic_percent": {"Hf": 2.74, "La": 5.48, "O": 65.75, "Zr": 26.03}, "how_its_cells_were_made": "The learned potential PET-MAD-S 1.6 cooled 6 melts of about 101 atoms (starting temperature 3600 to 4300 K) at 81 to 240 K/ps, with its pressure corrected to DFT's, to 45% of their starting temperature, and then to 300 K in a few ps. VASP, in r²SCAN+rVV10 without spin, then relaxed each glass's atoms and volume at 0 K. Springs kept the hot anions from pairing. So fast a quench leaves more disorder than a real glass has, and the composition may really crystallise or unmix.", "cells": 6, "density": {"method": "The volume that VASP's r²SCAN+rVV10 gave after the learned potential's quench.", "known_error": "It was 4% from the measured density (root mean square) in 45 oxide glasses and dense films.", "g_per_cm3": 5.93}, "thermal_conductivity": {"method": "Calculated by the harmonic theory of Allen and Feldman, in r²SCAN+rVV10 without spin, by our plane-wave PAW DFT code. That relaxed each cell's atoms again at its volume, to 0.003 eV/Å, and found its force constants by perturbation theory, at 500 eV and Γ. They were interpolated to 4×4×4 wavevectors, with the long-ranged forces of the Born charges. A mode's diffusivity sums its couplings to the others by the heat flux, and we gave that sum's delta function a Gaussian's standard deviation of 1.1 meV, which is four spacings of the lower half of the modes. The modes have Bose–Einstein statistics, and the structure is frozen at every temperature. Anharmonicity, the long free paths of sound waves, any electrons' heat and a film's interfaces are left out.", "known_error": "It usually reads low, and it failed its check on films. For about 55 bulk oxide glasses at room temperature, it gave a median 0.8 of the measured value, and 0.65 to 1.1 for eight in ten. About a quarter of those were measured as diffusivities, which we multiplied by our own heat capacities. For 19 oxide and nitride films the median was 0.8 too, but that range was 0.5 to 1.6, and it predicted the changes between one laboratory's films no better than assuming none. In–Zn and In–Ga–Zn oxides read 0.45 to 0.75, and no oxide of Hf or Zr could be checked. Other temperatures are nearly unchecked, and the cold values can be much lower still, as Si₃N₄'s was at 100 K.", "numerical_tests": "In tests on three to fourteen oxide cells each, other k-points, a higher cutoff or HSE06 moved the value at 300 K by under 2%. Twice the atoms moved Al₂O₃'s by 2%, and SiO₂'s by −1 ± 8%. VASP's force constants, with our own sum, agreed within 3% in two cells.", "cautions": ["Some of these results are doubtful; see the notes after them."], "at_300_k_w_per_m_k": 0.934, "its_standard_error_over_the_cells": 0.01, "by_cell_at_300_k_w_per_m_k": {"1": 0.958, "2": 0.97, "3": 0.948, "4": 0.918, "5": 0.923, "6": 0.888}, "thermal_diffusivity_at_300_k_mm2_per_s": 0.382, "by_temperature_w_per_m_k": {"100 K": 0.457, "150 K": 0.646, "200 K": 0.779, "250 K": 0.871, "300 K": 0.934, "400 K": 1.01, "500 K": 1.05, "600 K": 1.08}, "notes_on_the_results": {"cautions": ["In cells 2 and 4, some interpolated modes away from Γ are imaginary, and are left out."]}}, "minimum_thermal_conductivity": {"method": "Cahill and Pohl's formula, for comparison, with the speeds of sound from Voigt's averages of VASP's r²SCAN+rVV10 elastic constants. For those a learned potential proposed how the ions follow a strain.", "known_error": "For about 75 oxides and nitrides, the value at 300 K was a median 1.0 times the measured one, and 0.7 to 1.6 for eight in ten. Such cells' Young's moduli average about a fifth under the measured ones, so the speeds are probably a tenth low.", "longitudinal_and_transverse_speeds_km_per_s": [5.47, 2.84], "at_300_k_w_per_m_k": 0.98, "at_high_temperature_w_per_m_k": 1.1}, "thermodynamics": {"method": "Our harmonic sums over the same r²SCAN+rVV10 modes of our DFT code, at constant volume.", "known_error": "They weren't checked against measurements. They leave out anharmonicity, expansion, the glass transition and the configurational entropy.", "heat_capacity_j_per_g_k": {"100 K": 0.167, "150 K": 0.258, "200 K": 0.327, "250 K": 0.377, "300 K": 0.412, "400 K": 0.457, "500 K": 0.481, "600 K": 0.496}, "vibrational_entropy_at_300_k_j_per_k_and_mole_of_atoms": 20.0, "zero_point_energy_mev_per_atom": 65.2}, "vibrations": {"method": "Our sums over the same harmonic r²SCAN+rVV10 modes and Allen–Feldman diffusivities of our DFT code, with the cells pooled. A participation ratio is 1 where all atoms share a mode's energy equally.", "known_error": "They weren't checked against measurements. In four cells of various glasses, VASP's wavenumbers agreed within about 5 cm⁻¹ (root mean square). So small a cell describes the lowest band poorly, and overstates a localised mode's participation ratio.", "columns": ["per cent of the modes", "their mean diffusivity in mm²/s", "per cent of the conductivity at 300 K", "their mean participation ratio at Γ", "per cent of the infrared intensity at Γ, by the Born charges of every cell"], "by_wavenumber_per_cm": {"0 to 50": [1.4, 1.029, 4.9, 0.16, 0.1], "50 to 100": [6.7, 0.552, 12.4, 0.22, 1.1], "100 to 150": [9.4, 0.465, 14.4, 0.29, 2.2], "150 to 200": [9.1, 0.437, 12.8, 0.38, 4.6], "200 to 250": [9.2, 0.382, 10.8, 0.42, 7.1], "250 to 300": [9.0, 0.349, 9.2, 0.44, 11.8], "300 to 350": [8.5, 0.329, 7.8, 0.42, 17.7], "350 to 400": [8.1, 0.325, 6.8, 0.4, 16.7], "400 to 450": [7.7, 0.319, 5.9, 0.38, 12.2], "450 to 500": [7.3, 0.3, 4.9, 0.36, 9.1], "500 to 550": [6.8, 0.279, 3.9, 0.32, 7.2], "550 to 600": [5.0, 0.259, 2.4, 0.3, 4.2], "600 to 650": [2.8, 0.228, 1.1, 0.27, 2.1], "650 to 700": [3.3, 0.249, 1.3, 0.28, 1.3], "700 to 750": [3.4, 0.24, 1.1, 0.22, 1.5], "750 to 800": [1.8, 0.166, 0.4, 0.13, 0.8], "800 to 850": [0.4, 0.077, 0.0, 0.05, 0.3], "850 to 900": [0.1, 0.071, 0.0, 0.02, 0.0]}}, "dielectric_response": {"method": "Perturbation theory in r²SCAN+rVV10 by our DFT code, on a shifted 2×2×2 mesh, with the ions' part from the harmonic modes at Γ. One soft mode can dominate that part in a cell, so these are medians over every cell.", "known_error": "These weren't themselves checked against measurements. In 356 oxide cells both constants were a median 2% above those of a method in VASP, whose static constant erred by about 25% against measured oxides. That one was 1.6 to 1.8 times too high for five of nine films with much La or Zr, and only 0.4 to 0.6 of the four highest measured constants, those of Nb₂O₅, SrTa₂O₆, LaLuO₃ and a bismuth borate.", "electronic_dielectric_constant": 4.6, "static_dielectric_constant": 24.2, "mean_born_charges_e": {"Hf": 5.0, "La": 4.31, "O": -2.6, "Zr": 5.11}}, "notes_on_the_results": {"remarks": ["1 of the 6 melts showed Bragg peaks at first, and ended amorphous only when cooled again, faster."]}, "run_times": ["r²SCAN+rVV10 relaxation, perturbation theory with a field and Allen–Feldman sums in our DFT code, 6 runs (97 to 102 atoms): 548 to 802 s each on 16 vCPUs (AMD EPYC)."]}